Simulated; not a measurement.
{"formula": "YSc2AlN", "space_group": "P4/mmm", "property": "optical response and colour of a metal", "method": {"name": "r²SCAN", "program": "dft", "known_error": "In our tests on 21 metals, its reflectance near 633 nm missed the measured one by 4 percentage points in the median, but by 19 to 28 in copper, TiN and AuAl₂, and in an earlier test by 38 in VN."}, "notes": ["The spectrum is that of independent particles, without local fields or spin–orbit coupling. The free electrons' damping isn't calculated, but taken as 0.1 eV. The transitions between bands are smeared by 0.1 eV, and their lifetimes, which would smooth peaks and dips, are left out.", "A reflectance is a flat surface's at normal incidence, and the colour is that of its mirror reflection in daylight. They and ε are means over polarisations. The film is free-standing and has that mean ε, and the sunlight is AM1.5G. The sphere is far smaller than the wavelength, and a value for a range is a mean over photon energy.", "The lowest plasmon is taken as the first energy at which ε₁ rises through zero with an ε₂ under 2, or under 5 if that zero is sharp. The strongest peak of energy loss can lie far higher."], "structure": {"cell": {"a": 4.445, "c": 4.718}, "sites": [["Y", "1a", 0, 0, 0], ["Sc", "2e", 0, 0.5, 0.5], ["Al", "1c", 0.5, 0.5, 0], ["N", "1b", 0, 0, 0.5]], "relaxed_in": "r²SCAN", "starting_structure": "a calculated one from the Alexandria database"}, "values": {"unscreened_plasma_energy_of_free_electrons_eV": 3.06, "least_unscreened_plasma_energy_over_polarisations_eV": 2.97, "polarisation_of_plasmon_and_onset": "none, as they are those of the mean ε", "lowest_plasmon_eV": 0.67, "interband_onset_eV": 0.82, "width_of_clear_window_above_plasmon_eV": 0.16, "reflectance_percent": {"450 nm": 52, "550 nm": 53, "633 nm": 53, "650 nm": 52}, "permittivity_at_633_nm": {"ε1": 10, "ε2": 26}, "interband_ε2": {"0.5 eV": 0.0, "0.75 eV": 0.41, "1 eV": 3.1, "1.25 eV": 11, "1.5 eV": 17, "2 eV": 26, "3 eV": 12, "5 eV": 5.7}, "colour_CIELAB": {"L*": 78, "a*": 1, "b*": 1, "C*": 1}, "sunlight_absorbed_by_an_opaque_piece_percent": 52, "daylight_through_a_10_nm_film_percent": 20, "width_of_hyperbolic_range_eV": 0.0, "absorption_of_a_small_sphere_in_water_um2_per_um3": {"400 to 700 nm": 14, "700 to 1350 nm": 2.7}, "mean_interband_ε2_from_800_to_2500_nm": 6.5}, "ground_state": {"method": "r²SCAN", "program": "dft", "energy_above_hull_meV_per_atom": 31, "magnetic_order": "none"}, "notes_on_the_results": {"notes": ["The free electrons' plasma energy is 3.06 eV (3.1 across c and 3.0 along c). With the transitions between bands, the lowest plasmon lies at 0.67 eV, where the mean ε₁ rises through zero and ε₂, with the free electrons' part, is 3.2. With such a loss a zero counts only if its width is under a fifth of its energy, and this one's width is 0.09 eV, which depends on the assumed damping. By axis, the lowest plasmons are: 0.68 eV across c and 0.65 eV along c.", "Up to 8 eV, the mean ε₂ of the transitions between bands has a local peak of 26 at 2.0 eV. It first reaches 1 at 0.82 eV. It stays under 1 from the plasmon up to 0.82 eV, which is a clear window of 0.16 eV.", "At 633 nm, depending on the polarisation, it reflects 50% across c and 58% along c, a contrast of 8 points.", "Between 0.5 and 5 eV, a small sphere of it in water absorbs with its most prominent peak at 0.63 eV, where its cross-section for each volume is 16 μm² per μm³ and ε is −3.7 + 3.8i for the polarisation that absorbs most. By 5 eV that cross-section has risen further, to 69. The sphere's plasmon needs ε₁ near −3.5 and a small ε₂.", "From 4.81 eV to 5.77 eV, ε₁ is negative for one polarisation and positive for another, and that is the widest of several such stretches. But to count as hyperbolic it has to be larger in size than ε₂ in both, and no such range is 0.05 eV wide. Within that stretch it comes nearest at 5.12 eV, where ε is 1.3 + 6.2i across c and −2.7 + 5.4i along c."]}, "run_times": {"this_property": ["r²SCAN single point with independent-particle optics (5 atoms, 588 k-points, 294-point k-mesh for the optics, 65 bands, k·p interpolation between the k-points): 29 s on 4 vCPUs (AMD EPYC)."]}}